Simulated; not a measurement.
{"series": "Responses to fields and strains: HfO2 with 2 Gd on cation sites and 1 anion vacancy, in a cell of 32 formula units, as a (111) film", "what_changes": "the strain", "about": "These values are gathered from the members' own records, and the series may have further members that aren't given here. A pair of members is compared in the methods that have both. The methods disagree on it if two put it in opposite orders, each by more than any stated margin, and it's otherwise too close to tell if one is within that margin. Signs are counted likewise. A percentage is null where the mean size is within the margin. Agreement between methods doesn't show that they're right.", "quantities": [{"quantity": "the polar phase's static permittivity normal to the film", "methods_and_checks": ["DFT, for one domain at 0 K, from structures that the learned potential PET-MAD proposed. Each functional has its own relaxations. Against measurements, the static permittivity of stress-free cells in r²SCAN+rVV10 had errors of −31 to +145% (8 values) in HfO2 and its alloys and −11 to +27% (6 values) in ZrO2 and its alloys."], "agreement": {"margin": 0.2, "all methods": {"on_each_pair's_order": {"agree": 17, "disagree": 0, "too_close_to_tell": 4}}, "r²SCAN against r²SCAN+rVV10": {"on_each_pair's_order": {"agree": 19, "disagree": 0, "too_close_to_tell": 2}, "mean_difference": 0.986, "mean_absolute_difference_as_percent_of_the_mean_size": 4.5}, "PBEsol against r²SCAN+rVV10": {"on_each_pair's_order": {"agree": 19, "disagree": 0, "too_close_to_tell": 2}, "mean_difference": 1.47, "mean_absolute_difference_as_percent_of_the_mean_size": 6.7}, "LDA against r²SCAN+rVV10": {"on_each_pair's_order": {"agree": 17, "disagree": 0, "too_close_to_tell": 4}, "mean_difference": 0.171, "mean_absolute_difference_as_percent_of_the_mean_size": 0.8}}}, {"quantity": "the polar phase's e33, in C/m²", "methods_and_checks": ["DFT, for one domain at 0 K, from structures that the learned potential PET-MAD proposed. Each functional has its own relaxations. Signs are for an axis along the polarisation, as counted from the fluorite structure. This quantity wasn't checked against measurements in HfO2 or ZrO2."], "agreement": {"margin": 0.015, "all methods": {"on_each_pair's_order": {"agree": 15, "disagree": 6}}, "r²SCAN against r²SCAN+rVV10": {"on_each_pair's_order": {"agree": 18, "disagree": 2, "too_close_to_tell": 1}, "mean_difference": -0.0229, "mean_absolute_difference_as_percent_of_the_mean_size": 16.9}, "PBEsol against r²SCAN+rVV10": {"on_each_pair's_order": {"agree": 20, "disagree": 0, "too_close_to_tell": 1}, "mean_difference": 0.09, "mean_absolute_difference_as_percent_of_the_mean_size": 5.4}, "LDA against r²SCAN+rVV10": {"on_each_pair's_order": {"agree": 17, "disagree": 3, "too_close_to_tell": 1}, "mean_difference": 0.0114, "mean_absolute_difference_as_percent_of_the_mean_size": 9.1}}}, {"quantity": "the polar phase's d33 with its plane clamped, in pm/V", "methods_and_checks": ["DFT, for one domain at 0 K, from structures that the learned potential PET-MAD proposed. Each functional has its own relaxations. Signs are for an axis along the polarisation, as counted from the fluorite structure. This quantity wasn't checked against measurements in HfO2 or ZrO2."], "agreement": {"margin": 0.05, "all methods": {"on_each_pair's_order": {"agree": 21, "disagree": 0}}, "r²SCAN against r²SCAN+rVV10": {"on_each_pair's_order": {"agree": 21, "disagree": 0}, "mean_difference": -0.287, "mean_absolute_difference_as_percent_of_the_mean_size": 13.6}, "PBEsol against r²SCAN+rVV10": {"on_each_pair's_order": {"agree": 21, "disagree": 0}, "mean_difference": 0.234, "mean_absolute_difference_as_percent_of_the_mean_size": 11.2}, "LDA against r²SCAN+rVV10": {"on_each_pair's_order": {"agree": 21, "disagree": 0}, "mean_difference": 0.669, "mean_absolute_difference_as_percent_of_the_mean_size": 31.7}}}, {"quantity": "the tetragonal phase's static permittivity normal to the film, with its fourfold axis at about 55° to the film's normal", "methods_and_checks": ["DFT, for one domain at 0 K, from structures that the learned potential PET-MAD proposed. Each functional has its own relaxations. Against measurements, the static permittivity of stress-free cells in r²SCAN+rVV10 had errors of −31 to +145% (8 values) in HfO2 and its alloys and −11 to +27% (6 values) in ZrO2 and its alloys."], "agreement": {"margin": 0.3, "all methods": {"on_each_pair's_order": {"agree": 14, "disagree": 5, "too_close_to_tell": 2}}, "r²SCAN against r²SCAN+rVV10": {"on_each_pair's_order": {"agree": 15, "disagree": 4, "too_close_to_tell": 2}, "mean_difference": -0.543, "mean_absolute_difference_as_percent_of_the_mean_size": 5.8}, "PBEsol against r²SCAN+rVV10": {"on_each_pair's_order": {"agree": 17, "disagree": 3, "too_close_to_tell": 1}, "mean_difference": 0.129, "mean_absolute_difference_as_percent_of_the_mean_size": 6.9}, "LDA against r²SCAN+rVV10": {"on_each_pair's_order": {"agree": 19, "disagree": 1, "too_close_to_tell": 1}, "mean_difference": 0.0429, "mean_absolute_difference_as_percent_of_the_mean_size": 4.3}}}, {"quantity": "the monoclinic phase's static permittivity normal to the film, with its long axis (when stress-free) at about 55° to the film's normal, its twofold axis at about 55° to the film's normal and the normal within its acute angle"}, {"quantity": "the monoclinic phase's static permittivity normal to the film, with its long axis (when stress-free) at about 55° to the film's normal, its twofold axis at about 55° to the film's normal and the normal within its obtuse angle"}]}